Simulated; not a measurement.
{"formula": "Ba2ZnN2", "space_group": "I4/mmm", "property": "doping limits", "method": {"name": "r²SCAN supercells of the charged native defects, at one k-point, corrected for their size, and set against HSE06's band edges", "program": "VASP 6.6.1, with our DFT code for the band edges and the permittivity, and pydefect 0.10.1 for the correction", "known_error": "Where two crystals' limits differed by 0.75 eV or more, the one with the lower value had reached the higher measured carrier density in 26 of 26 p-type pairs, mostly against three oxides, and 36 of 47 n-type ones, and in wide gaps the limits can be too hopeful by 0.7 eV or more."}, "notes": ["The limits are from vacancies of Ba, Zn and N; interstitial Ba, Zn and N; the antisites N on Ba, N on Zn, Ba on N and Zn on N. Net charges are in brackets, with any spin. With its electrons paired, each is taken at its usual charges, or, if it has none, at growing charges of both signs, up to one that is too great for it, and beyond 4 only as far as its ions' full charges lead. Unpaired electrons are tried where one of those states has a level for them. A listed state needn't be the defect's stable one anywhere in the gap, and at a high charge may include carriers that the host traps beside it. The supercell has 60 atoms, and its images lie 11.8 Å apart. There, at one mean-value k-point, away from Γ, VASP relaxed 82 defect structures with PBEsol, and then, with r²SCAN, each defect's best at each charge that it held. A relaxation stops, often at its first step in the second functional, once it is predicted to gain under 4 meV more in the first or 8 meV in the second, and that gain is counted. One that runs out of steps may have up to 50 meV left. The size correction (after Kumagai and Oba) uses a static permittivity of 23 to 32 by axis.", "A limit is the Fermi level at which the first of these native defects costs nothing, and says nothing of whether a dopant dissolves or is shallow."], "values": {"host_band_gap_eV": 1.28, "p_type_limit_above_valence_band_eV": 0.94, "n_type_limit_below_conduction_band_eV": -0.86, "growth_for_these_limits": "the best for each doping"}, "structure": {"cell": {"a": 4.175, "c": 12.904}, "sites": [["Ba", "4e", 0, 0, 0.3444], ["Zn", "2a", 0, 0, 0], ["N", "4e", 0, 0, 0.1409]], "relaxed_in": "r²SCAN", "starting_structure": "a measured one from the Crystallography Open Database"}, "ground_state": {"method": "r²SCAN", "program": "our DFT code", "energy_above_hull_meV_per_atom": 0, "magnetic_order": "none"}, "notes_on_the_results": {"notes": ["Aligned by the mean electrostatic potential, HSE06's valence-band top lies 0.47 eV below r²SCAN's, and its conduction-band bottom 0.14 eV above r²SCAN's, whose gap is 0.66 eV with the supercell's settings. The chemical potentials are bounded by the crystal's competing phases, calculated in our DFT code with r²SCAN at 0 K, and by N₂ at 1000 K and 1 bar, with free energies from CODATA and the NIST-JANAF tables. Any lower form of its own formula is ignored.", "p-type limit: 0.94 eV, counted from the valence-band top into the gap. With the Fermi level there, the N vacancy (+) costs nothing. This is in the growth that favours p-type doping most, with chemical potentials, counted from the elements at 0 K, of −0.39 eV for Ba, −0.24 eV for Zn and −1.03 eV for N, in equilibrium with N₂ gas at 1000 K and 1 bar and solid Ba₁₂N₇ from our own calculations.", "In that growth, with the Fermi level at the valence-band top, the formation energies, in the order in which the donors would pin it, are −0.94 eV for the N vacancy (+), −0.80 eV for N on Zn (3+), −0.04 eV for N on Zn (2+, spin 1/2), 0.05 eV for interstitial Zn (2+), 0.35 eV for Ba on N (3+), 0.77 eV for Ba on N (4+, spin 1/2), 1.10 eV for Zn on N (2+, spin 1/2), 0.64 eV for N on Zn (+), 1.31 eV for interstitial Ba (2+), 1.32 eV for Zn on N (+), 1.55 eV for interstitial N (+) and 5.04 eV for N on Ba (+). Where a defect costs more at a greater charge, by these energies it never takes that charge with the Fermi level in the gap. Around the N vacancy (+), its nearest Zn (at first 1.82 Å away) moves about 0.1 Å inwards.", "n-type limit: −0.86 eV, counted from the conduction-band bottom into the gap, and so inside the band. Only with the Fermi level there would interstitial N (3−) and N on Zn (3−) cost nothing. This is in the growth that favours n-type doping most, with chemical potentials, counted from the elements at 0 K, of −0.39 eV for Ba, −0.23 eV for Zn and −1.03 eV for N, in equilibrium with solid Ba₁₂N₇ from our own calculations and solid BaZn₅ from the Materials Project. The limit depends on how stable solid Ba₁₂N₇ really is, for which only a predicted structure was used.", "In that growth, with the Fermi level at the conduction-band bottom, the formation energies, in the order in which the acceptors would pin it, are 2.59 eV for interstitial N (3−), 2.59 eV for N on Zn (3−), 3.26 eV for Zn on N (3−), 2.26 eV for the Ba vacancy (2−), 2.31 eV for the Zn vacancy (2−), 2.49 eV for N on Zn (2−, spin 1/2), 2.54 eV for interstitial N (2−, spin 1/2), 2.88 eV for Zn on N (2−, spin 1/2), 1.53 eV for interstitial N (−), 4.60 eV for N on Ba (3−), 4.29 eV for N on Ba (2−, spin 1/2), 2.18 eV for N on Zn (−, spin 1), 2.49 eV for the Zn vacancy (−, spin 1/2), 2.59 eV for Zn on N (−, spin 1), 3.49 eV for the Ba vacancy (−, spin 1/2) and 4.59 eV for N on Ba (−). Where a defect costs more at a greater charge, by these energies it never takes that charge with the Fermi level in the gap. Interstitial N (3−) has 2 Zn at 1.99 Å and 4 Ba at 2.72 Å.", "The N vacancy (3+), the N vacancy (2+), interstitial N (3+), interstitial N (2+), N on Ba (3+), N on Ba (2+), N on Zn (4+), Ba on N (5+) and Zn on N (3+) are left out, since each doesn't hold that charge here, and takes electrons from the valence band or from distant atoms. Ba on N (+), the N vacancy (3−), the N vacancy (−), the N vacancy (2−), N on Ba (5−), N on Ba (4−), N on Zn (5−), N on Zn (4−) and Ba on N (−) are left out, since each doesn't hold that charge here, and gives electrons to the conduction band or to distant atoms. Whether a defect holds a charge was tested only in PBEsol or r²SCAN, so a state that is left out might be held with the Fermi level between r²SCAN's band edge and HSE06's. The n-type limit lies beyond r²SCAN's own band edge, so such a state could pin the Fermi level sooner. A hole or an electron in a wide orbital that is made of a band's own states is taken to move with that band's edge from r²SCAN to HSE06. The formation energies above include that change, which is 0.47 eV for Ba on N (4+, spin 1/2), 0.47 eV for the Ba vacancy (−, spin 1/2), 0.14 eV for N on Zn (2−, spin 1/2), 0.28 eV for Zn on N (−, spin 1), 0.55 eV for Zn on N (3−) and 0.42 eV for Zn on N (2−, spin 1/2). Far inside a band, a charge state that wasn't calculated can form first. So may one that the defect doesn't hold at the band's edge. Such a limit can therefore be too hopeful, by up to about 1 eV.", "The remaining notes are on the crystal's structure and ground state.", "At its size, the gap in r²SCAN is typically 20 to 40% too narrow, by our tests, and can be under half the real one."]}, "run_times": {"this_property": ["Our DFT code, r²SCAN single point (5 atoms, 100 k-points): 3 s on 4 vCPUs (Intel Xeon 6975P-C).", "Our DFT code, HSE06 single point with band energies (5 atoms, 147 k-points, bands at 1 k-point): 31 s on 16 vCPUs (AMD EPYC).", "Our DFT code, r²SCAN single point with band energies (5 atoms, 147 k-points, bands at 4 k-points): 6 s on 4 vCPUs (AMD EPYC).", "Our DFT code, r²SCAN DFPT Γ-point phonons, permittivity and Born charges with their ground state (5 atoms, 400 k-points, further k-points of its own for the field's response): 21 s on 16 vCPUs (AMD EPYC).", "pydefect, finite-size charge corrections, 113 runs: 2 to 4 s each on 4 vCPUs (AMD EPYC), summing to 5.2 min.", "Its runs, timed or not, include those on the perfect crystal, and any on an element, but not those behind its hull of competing phases."]}}